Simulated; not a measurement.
{"material": "amorphous B₅₄N₄₆ at 2.716 g/cm³", "family": "covalent amorphous films", "design": {"base": "B", "second": "N", "second_percent": 46, "third": null, "third_percent": 0, "fourth": null, "fourth_percent": 0, "packing": 77}, "nominal_atomic_percent": {"B": 54.0, "N": 46.0}, "method": "One cell of this glass, which learned potentials quenched from the melt and DFT then relaxed. One cell's values scatter about the glass's. Springs hindered gas molecules from forming while it was hot, and where there is Si they also hinder any O from bonding to C or H. The density is an input. So fast a quench leaves far more dangling bonds than a real film has, and the composition may really crystallise or unmix. VASP then calculated the cells in r²SCAN+rVV10 at one k-point, without spin. A learned potential proposes how the ions follow a strain or a field, and directions in which it slides are pinned. That can leave one cell's modulus a fifth too high. The moduli are Voigt's averages, an upper bound. Neighbours are counted within 0.4 Å of the sum of their covalent radii but not across four-membered rings, and their means are over the atoms other than hydrogen. The mean bond length averages each kind of bond's median, and leaves out bonds to hydrogen. The formation energy is from the elements' crystals and molecules, with no correction. The electrons' responses are plain r²SCAN's. The spectrum is of independent electrons on a finer mesh, with the empty bands raised by HSE06's shift. The index is at 633 nm, from ε∞ in a finite field, with that spectrum's dispersion.", "check_against_measurements": {"summary": "Against measurements on deposited films, at their measured densities, this method's mean error, and its root-mean-square error in a change, were: Young's modulus 15% high and 31% (9 cases, and 4 with no value); index 31% high and 76% (10 cases, and 7 with no value); dielectric constant κ 4% low and 23% (13 cases, and 1 with no value). Over amorphous materials of all sorts, they were 1% high and 2% for 50 bond lengths, and 1% high and 13% for 53 coordination numbers. The index did no better than predicting no change. No formation energy or thermal conductivity was compared.", "properties": {"Young's modulus": {"bar": "missed, with an error in a change of 31%, against a bar of 22% and 143% for predicting no change", "least_change_taken_as_resolved": "37%"}, "dielectric constant κ": {"bar": "missed, with an error in a change of 23%, against a bar of 15% and 40% for predicting no change", "least_change_taken_as_resolved": "27%"}, "mean bond length": {"bar": "missed, with an error in a change of 2.7% among films, against a bar of 2% and 22% for predicting no change", "least_change_taken_as_resolved": "4%"}, "mean coordination number": {"bar": "missed, with an error in a change of 13% (15% among films), against a bar of 10% and 69% for predicting no change", "least_change_taken_as_resolved": "17%"}}, "failed": {"refractive index": "an error in a change of 76%, against a bar of 3.5% and 18% for predicting no change"}}, "atoms_in_the_cell": {"B": 54, "N": 46}, "density_g_per_cm3": 2.716, "youngs_modulus_gpa": 358.835, "mean_coordination": 3.54, "mean_bond_length_angstrom": 1.532, "formation_energy_ev_per_atom": -0.823, "pressure_gpa": 1.787, "refractive_index": 2.478, "bulk_modulus_gpa": 219.825, "shear_modulus_gpa": 146.113, "electronic_dielectric_constant": 5.509, "hse06_gap_between_levels_at_gamma_ev": 1.601, "failures": ["It gave no ions' response. The learned potential, which proposes the ions' moves, kept sliding into other minima."], "structure_from_the_learned_potential": {"cubic_cell_side_angstrom": 9.089, "positions_angstrom": {"B": [[7.047, 7.308, 5.664], [5.655, 5.497, 6.574], [1.803, 1.532, 2.663], [4.694, 7.654, 5.74], [4.906, 7.807, 1.375], [7.217, 2.511, 3.845], [0.315, 5.096, 5.044], [3.9, 3.954, 7.614], [2.46, 0.877, 0.33], [5.607, 3.282, 5.754], [7.043, 4.944, 4.744], [5.031, 6.434, 4.055], [2.428, 7.002, 1.379], [3.221, 3.146, 5.135], [8.694, 8.547, 2.225], [3.509, 6.536, 7.446], [0.186, 3.096, 8.019], [1.783, 5.222, 8.755], [1.506, 8.14, 8.005], [6.952, 2.324, 8.213], [0.679, 7.614, 5.516], [6.312, 2.007, 1.636], [1.46, 3.795, 6.726], [4.989, 1.968, 3.794], [6.636, 6.105, 0.681], [3.348, 9.052, 7.142], [5.158, 4.048, 3.019], [2.649, 4.212, 3.06], [8.211, 2.766, 5.994], [4.724, 0.278, 1.988], [5.804, 9.002, 4.021], [8.105, 0.267, 4.891], [5.854, 0.167, 7.045], [2.585, 5.807, 4.864], [7.465, 0.656, 2.393], [0.181, 0.172, 0.664], [0.009, 6.19, 1.291], [4.719, 1.654, 8.713], [3.786, 2.662, 1.31], [8.433, 6.742, 3.705], [4.204, 5.771, 0.257], [2.056, 0.812, 4.999], [1.265, 8.935, 2.984], [5.593, 3.859, 0.167], [0.982, 3.89, 2.655], [0.18, 0.945, 2.243], [2.439, 1.916, 7.341], [0.921, 2.948, 4.19], [7.971, 4.037, 0.964], [7.219, 8.581, 1.058], [8.791, 2.582, 2.963], [2.686, 7.787, 3.777], [0.659, 0.861, 6.738], [8.108, 8.42, 7.638]], "N": [[6.941, 8.299, 6.839], [1.623, 8.604, 4.5], [8.354, 5.355, 4.136], [4.935, 1.5, 1.165], [5.667, 5.184, 3.757], [2.762, 7.704, 7.531], [2.211, 7.897, 2.467], [4.695, 6.539, 6.704], [1.462, 8.952, 0.101], [8.772, 7.093, 2.411], [5.53, 5.248, 0.332], [5.935, 1.369, 7.882], [8.083, 8.89, 9.003], [1.379, 6.128, 0.75], [7.024, 3.301, 5.152], [5.816, 7.632, 4.644], [7.937, 5.474, 0.735], [3.858, 3.756, 2.37], [0.501, 3.672, 5.55], [0.963, 4.37, 7.977], [0.975, 1.946, 7.773], [5.204, 4.154, 6.827], [4.655, 0.587, 3.406], [8.988, 3.556, 1.8], [4.597, 8.961, 6.377], [4.601, 2.593, 5.008], [3.607, 6.879, 4.443], [8.716, 1.239, 5.725], [7.042, 0.748, 3.989], [4.351, 3.148, 8.893], [1.276, 6.181, 5.363], [3.403, 1.04, 8.286], [6.892, 5.829, 5.953], [6.812, 3.074, 0.539], [2.947, 4.477, 4.496], [5.989, 2.756, 2.963], [0.405, 8.243, 7.031], [2.845, 3.262, 6.676], [2.233, 0.811, 6.376], [3.826, 6.858, 1.058], [7.951, 2.948, 7.463], [3.255, 5.284, 8.292], [6.266, 7.47, 0.993], [2.131, 2.036, 4.224], [8.356, 7.782, 4.86], [2.547, 1.808, 1.418]]}}, "structure_relaxed_by_dft": {"cubic_cell_side_angstrom": 9.089, "positions_angstrom": {"B": [[7.047, 7.302, 5.675], [5.664, 5.497, 6.623], [1.707, 1.461, 2.584], [4.646, 7.619, 5.696], [5.01, 7.837, 1.261], [7.204, 2.468, 3.89], [0.342, 5.056, 5.118], [3.926, 3.978, 7.685], [2.404, 0.881, 0.287], [5.649, 3.221, 5.85], [7.068, 4.915, 4.802], [5.054, 6.43, 4.047], [2.474, 7.01, 1.359], [3.426, 3.403, 5.324], [8.571, 8.463, 2.025], [3.492, 6.559, 7.465], [0.174, 3.095, 8.074], [1.775, 5.229, 8.766], [1.463, 8.157, 8.023], [7.162, 1.912, 8.32], [0.662, 7.622, 5.533], [6.308, 2.006, 1.691], [1.445, 3.643, 6.811], [4.937, 1.973, 3.814], [6.677, 6.108, 0.592], [3.318, 9.057, 7.089], [5.158, 4.031, 3.053], [2.667, 4.195, 3.094], [8.222, 2.752, 6.058], [4.788, 0.286, 1.982], [5.79, 8.999, 4.054], [8.112, 0.255, 4.885], [5.78, 0.161, 7.01], [2.578, 5.844, 4.929], [7.438, 0.753, 2.392], [0.07, 0.245, 0.648], [9.084, 6.202, 1.287], [4.709, 1.664, 8.683], [3.773, 2.633, 1.323], [8.442, 6.708, 3.748], [4.252, 5.759, 0.277], [2.067, 0.805, 4.891], [1.207, 8.853, 2.916], [5.661, 3.812, 0.151], [0.952, 3.904, 2.762], [0.123, 0.896, 2.232], [2.52, 1.913, 7.289], [0.918, 2.912, 4.204], [7.968, 4.02, 1.003], [7.378, 8.631, 0.852], [8.725, 2.45, 2.909], [2.677, 7.775, 3.763], [0.711, 0.89, 6.698], [8.07, 8.676, 7.539]], "N": [[6.919, 8.343, 6.806], [1.599, 8.561, 4.474], [8.39, 5.323, 4.201], [4.92, 1.507, 1.174], [5.672, 5.175, 3.781], [2.718, 7.714, 7.512], [2.213, 7.862, 2.457], [4.658, 6.515, 6.69], [1.4, 8.966, 0.094], [8.713, 7.038, 2.453], [5.565, 5.219, 0.343], [5.866, 1.361, 7.804], [7.939, 0.459, 8.783], [1.39, 6.151, 0.755], [7.034, 3.28, 5.201], [5.825, 7.612, 4.623], [7.958, 5.455, 0.698], [3.856, 3.723, 2.407], [0.522, 3.62, 5.584], [0.965, 4.355, 8.021], [1.05, 2.018, 7.703], [5.231, 4.151, 6.876], [4.656, 0.577, 3.419], [8.956, 3.582, 1.898], [4.554, 8.929, 6.321], [4.602, 2.59, 5.064], [3.618, 6.905, 4.458], [8.727, 1.23, 5.722], [7.022, 0.743, 4.034], [4.369, 3.158, 8.914], [1.278, 6.178, 5.429], [3.39, 1.034, 8.253], [6.898, 5.828, 5.997], [6.842, 3.016, 0.598], [2.958, 4.517, 4.537], [5.97, 2.758, 3.02], [0.375, 8.304, 7.039], [2.896, 3.299, 6.729], [2.242, 0.843, 6.284], [3.903, 6.877, 1.057], [7.952, 2.883, 7.534], [3.265, 5.301, 8.326], [6.349, 7.524, 0.764], [2.022, 1.925, 4.022], [8.353, 7.77, 4.871], [2.502, 1.808, 1.377]]}}, "run_times": ["melt and quenches on learned NEPs in LAMMPS, and an anneal on PET-MAD-S 1.6, 6 runs (100 atoms): 4,124 to 7,313 s each on 4 vCPUs (AMD EPYC).", "r²SCAN+rVV10 relaxation in VASP, 6 runs (100 atoms): 320 to 1,009 s each on 16 vCPUs (AMD EPYC, Intel Xeon).", "r²SCAN response to a field in VASP, 4 runs (100 atoms): 469 to 837 s each on 16 vCPUs (AMD EPYC, Intel Xeon).", "r²SCAN+rVV10 force constants in VASP, with no result, 2 runs: 237 to 371 s each on 16 vCPUs (AMD EPYC).", "r²SCAN+rVV10 elastic constants in VASP, 6 runs (100 atoms): 488 to 1,103 s each on 16 vCPUs (AMD EPYC, Intel Xeon).", "HSE06 levels in VASP, 4 runs (100 atoms): 52 to 82 s each on 16 vCPUs (AMD EPYC, Intel Xeon).", "r²SCAN optical spectrum in VASP, 4 runs (100 atoms): 179 to 389 s each on 16 vCPUs (AMD EPYC, Intel Xeon).", "r²SCAN+rVV10 force constants in VASP, 2 runs (100 atoms): 428 to 520 s each on 16 vCPUs (AMD EPYC, Intel Xeon)."]}